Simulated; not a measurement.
{"formula": "LiAgHfCl6", "space_group": "P-31c", "property": "band gap", "method": {"name": "HSE06, without phonons or spin–orbit coupling, but for the values that name the coupling", "program": "dft"}, "notes": ["HSE06's band edges were sought on its k-mesh, at points where the ground state's bands lie at or near their edges, and where its own levels pointed to a narrower gap. So a place that symmetry doesn't fix is usually taken from those bands, and is only rough.", "The change that spin–orbit coupling makes to the gap is from HSE06 made self-consistent with it.", "Coordinates of k are in the reciprocal axes of the conventional cell."], "values": {"band_gap_eV": 4.26, "gap_type": "indirect", "valence_top_at": "M", "conduction_bottom_at": "near k = (0.33, 0.33, 0.42)", "least_direct_gap_eV": 4.31, "least_direct_gap_at": "near k = (0.33, 0.33, 0.42)", "band_gap_with_spin_orbit_eV": 4.23, "least_direct_gap_with_spin_orbit_eV": 4.27}, "structure": {"cell": {"a": 6.404, "c": 11.925}, "sites": [["Li", "2c", "1/3", "2/3", 0.25], ["Ag", "2b", 0, 0, 0], ["Hf", "2d", "2/3", "1/3", 0.25], ["Cl", "12i", 0.0113, 0.3597, 0.632]], "relaxed_in": "r²SCAN", "starting_structure": "a calculated one from the Alexandria database"}, "ground_state": {"method": "r²SCAN", "program": "dft", "energy_above_hull_meV_per_atom": 0, "band_gap_eV": 3.2, "band_gap_with_spin_orbit_eV": 3.16, "magnetic_order": "none"}, "notes_on_the_results": {"on_the_method": {"known_error": "In our tests on ten ionic halides to which it gave 4 to 6 eV, HSE06 was 1.1 to 2.6 eV narrower than the measured band gap."}}, "run_times": {"this_property": ["HSE06 single point with band energies, 2 runs (18 atoms): 27 s (12 k-points, bands at 1 k-point) and 40 s (18 k-points, bands at 3 k-points) on 16 vCPUs (Intel Xeon).", "HSE06+SOC single point with band energies (18 atoms, 12 k-points, bands at 1 k-point): 67 s on 32 vCPUs (Intel Xeon).", "Together these used 54 vCPU-minutes."]}}